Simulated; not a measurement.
{"formula": "WCr4Ir", "space_group": "F-43m", "property": "Bader charges", "method": {"name": "r²SCAN, with Bader's analysis of the density", "program": "our DFT code", "known_error": "In our tests on over 100 crystals, our DFT code's and VASP's mean charges of an element differed by 0.01 e in the median, and by about 0.3 e at most, in perchlorates, where our DFT code's match a calculation with all the electrons."}, "notes": ["A Bader charge is not an oxidation state: in a salt it's usually smaller, and in an alloy it also counts how the atoms share the space.", "Our own script averages the atoms' charges, and gives any maximum of the density on a bond between two like atoms of a non-metal or metalloid to those atoms.", "Electrons between the atoms, as in an electride, count as an atom's unless the density has a maximum there.", "The values leave out spin–orbit coupling.", "The remaining notes are on the crystal's structure and ground state.", "r²SCAN puts the magnetic metals Cr, Fe and Co too low in energy beside many of their compounds, so one that has been made can seem unstable, most of all where that element is among its competing phases."], "caution": "The crystal's structure or ground state is in some doubt; see the notes after the results.", "structure": {"cell": {"a": 6.694}, "sites": [["W", "4a", 0, 0, 0], ["Cr", "16e", 0.6265, 0.6265, 0.6265], ["Ir", "4c", 0.25, 0.25, 0.25]], "relaxed_in": "r²SCAN", "starting_structure": "a calculated one from the Alexandria database"}, "values": {"mean_charges_e": {"W": 0.24, "Cr": 0.27, "Ir": -1.32}, "mean_basin_volumes_Å3": {"W": 15.6, "Cr": 10.1, "Ir": 18.9}}, "ground_state": {"method": "r²SCAN", "program": "our DFT code", "energy_above_hull_meV_per_atom": 259, "magnetic_order": "antiferromagnetic", "kind_of_order_is_decided_in_this_method": false}, "notes_on_the_results": {"notes": ["The remaining notes are on the crystal's structure and ground state.", "The magnetic order is undecided, since the lowest states are too close to rank with confidence. DFT often gives a metal weak moments that the real one lacks, so this one's may not be real.", "In its magnetic order, a distortion strains the crystal by up to 0.3%, which is averaged out in the structure that is given."]}, "run_times": {"this_property": ["Our DFT code, r²SCAN single point with Bader charges (6 atoms, 1,152 k-points, spin-polarised): 2.7 min on 4 vCPUs (AMD EPYC)."]}}